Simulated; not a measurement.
{"material": "amorphous In₀.₈Si₀.₂O₁.₆ on GaN", "family": "amorphous insulators on GaN and silicon carbide", "design": {"channel": "GaN", "host": "In", "guest": "Si", "share": 0.2, "nitrogen": 0}, "what": "one cell of amorphous In₀.₈Si₀.₂O₁.₆", "formula": "In36O72Si9", "method": "Quenched from the melt with the learned potential PET-MAD, which also gave the vibrations, and relaxed with its cell in r²SCAN (our DFT code). The gap with vibrations is from one snapshot, so its difference from the gap at rest is noisy. A gap is at Γ. It passes over one filled level for every 20 anions, and up to as many empty ones that are spread over fewer than ten atoms. The optical permittivity is from r²SCAN in VASP.", "check_against_measurements": {"summary": "Barriers for holes were compared with 18 photoemission values from three groups, mostly of simple oxides on GaN. A change of insulator within one group's values was 0.63 eV off, against 1.03 eV for predicting no change, but among the metal oxides alone it was hardly better than predicting no change. Barriers for electrons failed the same check (1.6 eV off, no better than no change), and oxynitrides, the interface's own dipole and the other properties are unchecked.", "properties": {"barrier for holes": {"bar": "missed, with an error in a change of 0.63 eV, where 0.5 was allowed and predicting no change gives 1.03", "least_change_taken_as_resolved": "0.65 eV"}}, "failed": {"barrier for electrons": "an error in a change of 1.63 eV, against a bar of 0.50 and 1.60 for predicting no change"}}, "known_limit": "Against 12 measured cases on GaN and SiC, ten of this method's conduction edges were within about 0.8 eV, as often high as low. MgO's was about 3 eV too low, and that of an oxide of Al and Ti 1.5 eV too high. So a change in the barrier for electrons between insulators was no better than predicting none.", "caveats": ["By our own rule, a cell is partly crystallised if its cations' strongest Bragg peak is over half a perfect crystal's. Glassy ones have 0.15 to 0.4 of it, and some lie between.", "The hybrid's gaps of these glasses can miss those of real films by about 2 eV either way. Silica's is 9.9 eV against a measured 8.9 (Afanas'ev and Stesmans, 2000), and MgO's barriers on GaN are 2.3 eV for holes and 0.1 for electrons, against a measured 1.2 and 2.8 (Supardan and colleagues, 2019)."], "quench_ps": 14.1, "partly_crystallised": false, "density_g_cm3": 5.7, "optical_permittivity_zz": 3.693, "gap_ev": {"r2scan": 1.813, "hse06": 2.857, "dielectric_dependent_pbe0": 3.788, "dielectric_dependent_pbe0_with_vibrations": 3.565}, "cations": {"In": {"anions_around": 5.417, "median_bond_angstrom": 2.155}, "Si": {"anions_around": 4.0, "median_bond_angstrom": 1.637}}, "largest_force_left_ev_angstrom": 0.042, "structure_from_learned_potential": {"lattice_angstrom": [[11.714, 0.0, 0.0], [0.0, 11.714, 0.0], [0.0, 0.0, 11.714]], "sites_fractional": [["O", 0.3653, 0.118, 0.687], ["O", 0.2878, 0.2327, 0.9001], ["O", 0.6921, 0.5083, 0.1025], ["O", 0.8326, 0.8233, 0.3653], ["O", 0.1768, 0.4994, 0.832], ["O", 0.1143, 0.1424, 0.7655], ["O", 0.3533, 0.0155, 0.9827], ["In", 0.3799, 0.3377, 0.2684], ["O", 0.1971, 0.2002, 0.2962], ["O", 0.0691, 0.702, 0.832], ["O", 0.3774, 0.3151, 0.4473], ["O", 0.8573, 0.8615, 0.7965], ["O", 0.996, 0.3505, 0.9497], ["O", 0.5764, 0.8581, 0.0441], ["In", 0.0091, 0.8501, 0.8886], ["O", 0.4328, 0.4071, 0.8828], ["In", 0.0437, 0.645, 0.5505], ["In", 0.5173, 0.7204, 0.9582], ["O", 0.4228, 0.1579, 0.2213], ["Si", 0.9984, 0.3716, 0.5236], ["O", 0.1215, 0.4158, 0.4716], ["In", 0.3336, 0.1642, 0.5233], ["Si", 0.7779, 0.6162, 0.0734], ["In", 0.2336, 0.6661, 0.7806], ["In", 0.4299, 0.8889, 0.4099], ["O", 0.4847, 0.8366, 0.5809], ["In", 0.282, 0.4853, 0.5185], ["O", 0.7377, 0.1413, 0.5893], ["O", 0.4016, 0.6853, 0.7183], ["In", 0.4144, 0.1957, 0.035], ["In", 0.8039, 0.0466, 0.7254], ["In", 0.7594, 0.8701, 0.0001], ["O", 0.9115, 0.1293, 0.0644], ["O", 0.7365, 0.6979, 0.9712], ["Si", 0.6839, 0.2658, 0.5961], ["Si", 0.1661, 0.2421, 0.1701], ["In", 0.0143, 0.5403, 0.895], ["O", 0.9618, 0.058, 0.618], ["O", 0.5883, 0.1002, 0.0957], ["O", 0.574, 0.5779, 0.8797], ["In", 0.5945, 0.6857, 0.5288], ["O", 0.5478, 0.2723, 0.6255], ["In", 0.2605, 0.4064, 0.954], ["O", 0.3174, 0.767, 0.3486], ["O", 0.5477, 0.9755, 0.2955], ["In", 0.426, 0.2637, 0.7668], ["O", 0.7738, 0.6941, 0.1894], ["O", 0.143, 0.1407, 0.0799], ["O", 0.7739, 0.9136, 0.6029], ["In", 0.0346, 0.1616, 0.9336], ["In", 0.263, 0.0442, 0.8123], ["In", 0.2123, 0.9553, 0.0742], ["In", 0.8575, 0.3381, 0.8225], ["O", 0.8787, 0.51, 0.7879], ["O", 0.3177, 0.0224, 0.4241], ["O", 0.438, 0.578, 0.4807], ["O", 0.7236, 0.7048, 0.6762], ["In", 0.1363, 0.0577, 0.3815], ["O", 0.9349, 0.868, 0.0427], ["O", 0.0072, 0.2919, 0.6401], ["In", 0.6455, 0.3681, 0.2231], ["In", 0.1507, 0.7961, 0.308], ["O", 0.9284, 0.4989, 0.2635], ["O", 0.7511, 0.3509, 0.6826], ["O", 0.4129, 0.6471, 0.1278], ["O", 0.1109, 0.9547, 0.221], ["In", 0.4725, 0.5258, 0.7459], ["In", 0.9124, 0.3889, 0.1141], ["O", 0.6929, 0.3273, 0.4693], ["O", 0.0725, 0.3428, 0.1801], ["O", 0.2996, 0.8802, 0.7336], ["O", 0.7343, 0.3218, 0.9561], ["O", 0.0853, 0.8983, 0.4428], ["Si", 0.2863, 0.6647, 0.0671], ["O", 0.9413, 0.4964, 0.5562], ["In", 0.4215, 0.623, 0.306], ["O", 0.1505, 0.1515, 0.5387], ["In", 0.9134, 0.9326, 0.4813], ["O", 0.5985, 0.5232, 0.6229], ["O", 0.5125, 0.8544, 0.8129], ["Si", 0.5509, 0.1007, 0.2324], ["O", 0.9212, 0.0659, 0.3498], ["O", 0.6307, 0.1874, 0.3052], ["O", 0.5205, 0.1679, 0.8892], ["Si", 0.4244, 0.8243, 0.7085], ["O", 0.2782, 0.4945, 0.3192], ["In", 0.5283, 0.4127, 0.4953], ["O", 0.1247, 0.9785, 0.9175], ["O", 0.2127, 0.7731, 0.1219], ["In", 0.8052, 0.2065, 0.368], ["O", 0.5563, 0.7539, 0.3613], ["In", 0.8583, 0.6429, 0.3412], ["O", 0.21, 0.5489, 0.0657], ["O", 0.5101, 0.3405, 0.1061], ["O", 0.2011, 0.622, 0.6069], ["O", 0.9351, 0.7671, 0.6036], ["O", 0.9386, 0.3003, 0.4265], ["O", 0.8806, 0.1631, 0.8342], ["In", 0.6813, 0.8444, 0.2663], ["In", 0.9323, 0.9931, 0.1793], ["In", 0.5326, 0.9929, 0.9297], ["In", 0.1005, 0.483, 0.2972], ["O", 0.0538, 0.6574, 0.3697], ["In", 0.5913, 0.4274, 0.972], ["O", 0.5213, 0.4497, 0.3135], ["O", 0.2798, 0.312, 0.1192], ["Si", 0.0557, 0.1579, 0.6407], ["O", 0.9022, 0.5577, 0.0391], ["O", 0.797, 0.2881, 0.2], ["O", 0.3286, 0.7023, 0.938], ["Si", 0.8197, 0.8021, 0.6739], ["In", 0.7798, 0.5301, 0.6365], ["O", 0.3666, 0.4132, 0.6589], ["O", 0.7592, 0.9608, 0.1601], ["In", 0.7438, 0.1526, 0.0116], ["O", 0.7413, 0.5985, 0.4652], ["O", 0.7125, 0.0132, 0.8952]]}, "structure_after_r2scan": {"lattice_angstrom": [[12.079, 0.156, 0.363], [0.156, 11.738, 0.093], [0.363, 0.093, 11.391]], "sites_fractional": [["O", 0.3598, 0.1314, 0.6735], ["O", 0.2913, 0.2335, 0.8972], ["O", 0.6823, 0.504, 0.0978], ["O", 0.8864, 0.8342, 0.3308], ["O", 0.1684, 0.4931, 0.8498], ["O", 0.109, 0.1502, 0.7727], ["O", 0.3547, 0.0186, 0.9905], ["In", 0.3885, 0.3437, 0.2656], ["O", 0.1919, 0.1997, 0.3001], ["O", 0.0684, 0.697, 0.8231], ["O", 0.3768, 0.3158, 0.4503], ["O", 0.8699, 0.8524, 0.8035], ["O", 0.9785, 0.3482, 0.9542], ["O", 0.5621, 0.8522, 0.0544], ["In", 0.0259, 0.8516, 0.884], ["O", 0.4306, 0.4073, 0.8872], ["In", 0.0451, 0.6341, 0.5511], ["In", 0.5196, 0.7134, 0.9624], ["O", 0.4261, 0.1626, 0.2348], ["Si", 0.9987, 0.3733, 0.5174], ["O", 0.1208, 0.4196, 0.4672], ["In", 0.3186, 0.1602, 0.5056], ["Si", 0.7635, 0.6121, 0.0735], ["In", 0.2319, 0.6506, 0.7814], ["In", 0.4219, 0.8876, 0.4133], ["O", 0.49, 0.8386, 0.5806], ["In", 0.2804, 0.4775, 0.5164], ["O", 0.7459, 0.1535, 0.5824], ["O", 0.3932, 0.6893, 0.7133], ["In", 0.4171, 0.1919, 0.0354], ["In", 0.8048, 0.0555, 0.7231], ["In", 0.7769, 0.861, 0.9788], ["O", 0.9077, 0.1039, 0.0731], ["O", 0.7192, 0.6975, 0.9729], ["Si", 0.69, 0.2789, 0.5939], ["Si", 0.1687, 0.2447, 0.1714], ["In", 0.0023, 0.5372, 0.8885], ["O", 0.9637, 0.0621, 0.6279], ["O", 0.585, 0.0969, 0.093], ["O", 0.5744, 0.5731, 0.874], ["In", 0.5922, 0.6887, 0.5195], ["O", 0.5579, 0.2848, 0.631], ["In", 0.2623, 0.405, 0.9625], ["O", 0.3193, 0.7672, 0.3515], ["O", 0.543, 0.9777, 0.3003], ["In", 0.424, 0.2659, 0.7603], ["O", 0.7561, 0.688, 0.1934], ["O", 0.1411, 0.1483, 0.0795], ["O", 0.7838, 0.9155, 0.6103], ["In", 0.0247, 0.1621, 0.9444], ["In", 0.2651, 0.0601, 0.8141], ["In", 0.2119, 0.9595, 0.0773], ["In", 0.8482, 0.338, 0.8275], ["O", 0.8725, 0.5095, 0.7885], ["O", 0.304, 0.0146, 0.4168], ["O", 0.4354, 0.5782, 0.4855], ["O", 0.7284, 0.7089, 0.6947], ["In", 0.1208, 0.0606, 0.3818], ["O", 0.9387, 0.8469, 0.041], ["O", 0.001, 0.2961, 0.6423], ["In", 0.648, 0.3592, 0.2207], ["In", 0.1581, 0.8031, 0.3176], ["O", 0.9488, 0.5156, 0.2629], ["O", 0.7539, 0.3596, 0.6803], ["O", 0.4146, 0.6461, 0.1236], ["O", 0.1049, 0.9539, 0.2241], ["In", 0.4715, 0.5318, 0.7451], ["In", 0.9225, 0.3998, 0.1304], ["O", 0.696, 0.3364, 0.4609], ["O", 0.085, 0.3543, 0.1728], ["O", 0.3086, 0.8972, 0.737], ["O", 0.7173, 0.3051, 0.9553], ["O", 0.0909, 0.9022, 0.4597], ["Si", 0.2883, 0.6625, 0.0729], ["O", 0.9365, 0.4972, 0.55], ["In", 0.4231, 0.6227, 0.308], ["O", 0.1443, 0.1541, 0.5387], ["In", 0.9203, 0.9257, 0.4819], ["O", 0.6017, 0.5316, 0.6162], ["O", 0.5068, 0.8441, 0.8197], ["Si", 0.5503, 0.1034, 0.2364], ["O", 0.9209, 0.0648, 0.3544], ["O", 0.6369, 0.1831, 0.2986], ["O", 0.5133, 0.1579, 0.8775], ["Si", 0.4228, 0.826, 0.713], ["O", 0.2897, 0.4951, 0.3199], ["In", 0.524, 0.4149, 0.4979], ["O", 0.1298, 0.9786, 0.9202], ["O", 0.2209, 0.7762, 0.1246], ["In", 0.8122, 0.208, 0.3737], ["O", 0.5478, 0.7506, 0.3501], ["In", 0.8692, 0.6594, 0.3294], ["O", 0.214, 0.5488, 0.0949], ["O", 0.5097, 0.3356, 0.1105], ["O", 0.1961, 0.6099, 0.6095], ["O", 0.9327, 0.7599, 0.5975], ["O", 0.9439, 0.2998, 0.4229], ["O", 0.8736, 0.1615, 0.8439], ["In", 0.6397, 0.8383, 0.2189], ["In", 0.9203, 0.9594, 0.1917], ["In", 0.533, 0.9873, 0.9306], ["In", 0.1209, 0.501, 0.2786], ["O", 0.0721, 0.6588, 0.369], ["In", 0.5863, 0.4218, 0.9683], ["O", 0.5258, 0.4501, 0.3131], ["O", 0.2864, 0.307, 0.1216], ["Si", 0.0512, 0.1624, 0.6474], ["O", 0.8892, 0.5612, 0.0385], ["O", 0.8062, 0.2963, 0.2073], ["O", 0.3249, 0.6805, 0.9338], ["Si", 0.8243, 0.7993, 0.6815], ["In", 0.778, 0.5411, 0.636], ["O", 0.3712, 0.4211, 0.6611], ["O", 0.7528, 0.9485, 0.1422], ["In", 0.7494, 0.1359, 0.0149], ["O", 0.7527, 0.6299, 0.4667], ["O", 0.7092, 0.0051, 0.8872]]}, "run_times": ["r²SCAN and HSE06 on the channel's crystal in our DFT code (4 atoms): 11 s on 16 vCPUs (Intel Xeon).", "melt, quench and vibrations of the glass with PET-MAD, 6 runs (117 atoms): 1,659 to 2,165 s each on 4 vCPUs (AMD EPYC).", "r²SCAN relaxation of the glass in our DFT code, 6 runs (117 atoms): 215 to 881 s each on 16 vCPUs (AMD EPYC, Intel Xeon).", "levels of the glass in our DFT code, once with HSE06 and twice with dielectric-dependent PBE0, 6 runs (117 atoms): 331 to 595 s each on 16 vCPUs (AMD EPYC, Intel Xeon).", "melt and quench of the insulator on the channel with PET-MAD, 10 runs (294 atoms): 687 to 1,777 s each on 16 vCPUs (AMD EPYC, Intel Xeon).", "r²SCAN relaxation of the stack in our DFT code, 10 runs (384 atoms): 381 to 871 s each on 16 vCPUs (AMD EPYC, Intel Xeon)."]}